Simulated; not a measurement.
{"formula": "K2Na2HgSb2", "space_group": "R-3m", "property": "refractive index and optical absorption", "method": {"name": "r²SCAN+rVV10 by independent particles, moved to HSE06's gap, without excitons, local fields, phonons or spin–orbit coupling", "program": "dft", "known_error": "In our tests on 54 crystals with direct gaps over 1.2 eV, it missed the refractive index measured below the gap by 3% on average, while Abbe numbers were about a quarter too high, and absorption near the edge was often only half the measured."}, "notes": ["If p, d or f levels of Hg and Sb form a band edge, spin–orbit coupling mixes them, which can brighten a weak or forbidden transition, though not one that parity forbids, and can shrink the spread between polarisations.", "The onsets share the error of HSE06's gap. In our tests on 150 semiconductors to which it gave 1 to 4 eV, HSE06 missed the measured gap by 0.3 eV on average, and was up to about 1 eV too narrow in ionic ones.", "The remaining notes are on the crystal's structure and ground state.", "Without spin–orbit coupling, a narrow gap in r²SCAN+rVV10 of a compound of Sb, Te, Hg or Tl can be too wide as well as too narrow.", "With spin–orbit coupling a gap in r²SCAN+rVV10 is usually too narrow, so it needn't be nearer the real one than the gap without."], "caution": "Some of these results are doubtful; see the notes after them.", "values": {"refractive_index_at_long_wavelengths": 2.46, "electronic_permittivity": 6.07, "refractive_index_at_589_nm": 3.04, "refractive_index_at_589_nm_by_polarisation": {"across c": 2.53, "along c": 3.86}, "birefringence_at_long_wavelengths": 0.747, "birefringence_at_589_nm": 1.335, "abbe_number": null, "onset_of_direct_absorption_at_1_per_μm_eV": 1.88, "onset_above_band_gap_eV": 0.48, "onset_of_direct_absorption_at_10_per_μm_eV": 2.5, "direct_absorption_at_589_nm_per_μm": 3.0, "efficiency_of_an_ideal_solar_cell_0.5_μm_thick_by_direct_absorption_percent": 20.9}, "structure": {"cell": {"a": 5.597, "c": 30.179}, "sites": [["K", "6c", 0, 0, 0.2054], ["Na", "6c", 0, 0, 0.3936], ["Hg", "3a", 0, 0, 0], ["Sb", "6c", 0, 0, 0.0876]], "relaxed_in": "r²SCAN+rVV10", "starting_structure": "a calculated one from the Open Quantum Materials Database"}, "ground_state": {"method": "r²SCAN+rVV10", "program": "dft", "energy_above_hull_meV_per_atom": 66, "magnetic_order": "none"}, "notes_on_the_results": {"notes": ["Every transition is moved up by 0.28 eV, which makes the least direct gap 1.40 eV, as in HSE06. That is also its band gap.", "The transition across r²SCAN+rVV10's least direct gap, at Γ, is forbidden or nearly so: its Kane energy 2|p|²/m is under 0.01 eV. The first transition at that point whose mean Kane energy is 1 eV or more lies 0.55 eV higher.", "Direct absorption that is under 1 per μm, but can still matter in a thick piece, begins at the least direct gap of 1.40 eV.", "Some polarisation reaches 1 per μm at 1.68 eV, and at 2.12 eV all of them do, a spread of 0.44 eV. By axis, it is first reached at 1.68 eV across c and 2.12 eV along c.", "Up to 8 eV, the mean ε₂, smoothed by 0.1 eV, has peaks of 8.9 at 3.0 eV, 14 at 3.9 eV and 4.0 at 5.6 eV.", "Light of 589 nm lies above the direct gap, so the index there is the real part of a complex one, which we haven't tested and which can change fast with the wavelength. The mean index rises by 1.1762 from 656 to 486 nm, for an Abbe number of 1.7, which doesn't count, since the crystal absorbs at or near those wavelengths.", "Sunlight (AM1.5G) offers 32.8 mA/cm² above the band gap of 1.40 eV, of which a film 500 nm thick on a mirror, with no reflection at its front, absorbs 20.7. With only the radiative loss of a perfect absorber with that gap, a film's efficiency would be 20.9%.", "Spin–orbit coupling, which is left out, narrows the least direct gap by 0.18 eV, and may move the onsets by as much. The absorption at 589 nm could then be much stronger."]}, "run_times": {"this_property": ["HSE06 single point with band energies (7 atoms, 64 k-points, bands at 3 k-points): 31 s on 16 vCPUs (Intel Xeon).", "r²SCAN+rVV10 single point with independent-particle optics (7 atoms, 64 k-points, 90 bands, k·p interpolation between the k-points): 53 s on 4 vCPUs (Intel Xeon).", "r²SCAN+rVV10 single point with independent-particle optics (7 atoms, 64 k-points, 1 k-point for the optics, 13 empty bands): 28 s on 4 vCPUs (Intel Xeon).", "Together these used 14 vCPU-minutes."]}}